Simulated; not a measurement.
{"material": "amorphous As₁₆Se₈₄", "family": "infrared chalcogenide glasses", "design": {"base": "Se", "second": "As", "second_percent": 16, "third": null, "third_percent": 0, "fourth": null, "fourth_percent": 0}, "nominal_atomic_percent": {"As": 16.0, "Se": 84.0}, "method": "One cell of this glass, which learned potentials quenched from the melt and DFT then relaxed. One cell's values scatter about the glass's. The melts were cooled under a load, which was chosen to bring six trial glasses near their measured densities. So fast a quench leaves more disorder than a real glass has, and the composition may really crystallise or unmix. VASP then calculated the cells in r²SCAN+rVV10 at one k-point, without spin. A cell counts as relaxed if no force is over 0.15 eV/Å. A learned potential proposes how the ions follow a strain or a field, and directions in which it slides are pinned. That can leave one cell's modulus a fifth too high. The moduli are Voigt's averages, an upper bound. Neighbours are counted within 0.4 Å of the sum of their covalent radii but not across four-membered rings, and their means are over the atoms. The mean bond length averages each kind of bond's median. The formation energy is from the elements' crystals and molecules, whose runs had their own cutoff and k-meshes, with no correction. The electrons' responses are plain r²SCAN's. The spectrum is of independent electrons on a finer mesh, with the empty bands raised by HSE06's shift. Tauc's line is fitted where α is 100,000 to 400,000 per cm. The index is at 1550 nm, from that spectrum alone. The index leaves out the defects' absorption, below the Tauc gap or under 0.25 eV in r²SCAN. A nearly gapless cell's index can be a fifth from the others'.", "check_against_measurements": {"summary": "Against measurements on chalcogenide films and glasses, this method's mean error, and its root-mean-square error in a change, were: density 3% low and 4% (32 cases, and 1 with no value); Young's modulus 14% low and 20% (32 cases); index 7% high and 11% (18 cases); dielectric constant κ 4% high and 24% (8 cases, and 2 with no value); Tauc gap 22% low and 29% (27 cases). Over amorphous materials of all sorts, they were 1% high and 2% for 50 bond lengths, and 1% high and 13% for 53 coordination numbers. Between like materials the Tauc gap did no better than predicting no change. There were too few cases to judge dielectric constant κ. No formation energy or thermal conductivity was compared.", "properties": {"density": {"bar": "met", "least_change_taken_as_resolved": "10%"}, "Young's modulus": {"bar": "missed, with an error in a change of 20%, against a bar of 13% and 44% for predicting no change", "least_change_taken_as_resolved": "22%"}, "refractive index": {"bar": "missed, with an error in a change of 11%, against a bar of 3.5% and 22% for predicting no change", "least_change_taken_as_resolved": "13%"}, "mean bond length": {"bar": "missed, with an error in a change of 2.7% among films, against a bar of 2% and 22% for predicting no change", "least_change_taken_as_resolved": "4%"}, "mean coordination number": {"bar": "missed, with an error in a change of 13% (15% among films), against a bar of 10% and 69% for predicting no change", "least_change_taken_as_resolved": "17%"}}, "failed": {"Tauc gap, between like materials": "an error in a change of 29%, against a bar of 9% and 24% for predicting no change"}}, "atoms_in_the_cell": {"As": 16, "Se": 84}, "density_g_per_cm3": 4.311, "youngs_modulus_gpa": 13.508, "mean_coordination": 2.14, "mean_bond_length_angstrom": 2.389, "formation_energy_ev_per_atom": 0.048, "refractive_index": 2.744, "tauc_gap_ev": 1.603, "bulk_modulus_gpa": 11.784, "shear_modulus_gpa": 5.16, "hse06_gap_between_levels_at_gamma_ev": 0.439, "failures": ["It gave no response to a field. The electrons didn't reach self-consistency."], "structure_from_the_learned_potential": {"cubic_cell_side_angstrom": 14.428, "positions_angstrom": {"As": [[12.042, 1.225, 9.133], [3.337, 2.359, 8.895], [10.558, 1.441, 4.749], [5.99, 8.252, 7.695], [0.126, 12.303, 14.245], [7.475, 10.274, 1.122], [11.534, 11.997, 13.235], [12.772, 1.704, 12.876], [11.126, 7.974, 2.027], [1.607, 1.034, 5.077], [7.434, 9.237, 4.723], [5.452, 3.147, 1.322], [13.818, 3.689, 5.847], [12.067, 1.678, 1.945], [0.766, 0.462, 1.977], [5.735, 5.962, 13.324]], "Se": [[13.815, 10.136, 5.749], [3.736, 12.81, 4.943], [4.917, 3.438, 13.349], [11.472, 9.375, 10.853], [13.575, 12.472, 12.042], [13.807, 6.919, 8.351], [6.092, 2.889, 5.134], [7.729, 0.544, 1.906], [6.436, 13.034, 2.495], [4.998, 12.512, 13.395], [5.844, 9.144, 9.897], [4.677, 5.192, 2.326], [2.085, 10.533, 10.333], [7.736, 3.867, 0.994], [10.307, 13.657, 12.048], [12.49, 0.172, 4.567], [2.717, 8.031, 1.047], [12.972, 10.934, 3.628], [1.513, 14.31, 14.187], [8.207, 3.793, 4.715], [5.476, 5.013, 8.133], [8.713, 1.576, 7.997], [2.18, 8.957, 3.149], [9.571, 10.705, 2.348], [0.883, 7.025, 10.141], [1.777, 3.342, 5.668], [2.643, 1.693, 11.079], [4.55, 13.334, 1.147], [2.845, 1.108, 2.962], [4.479, 10.198, 13.235], [4.966, 4.832, 5.821], [12.314, 6.174, 0.91], [0.69, 3.029, 10.869], [2.403, 4.693, 2.431], [8.985, 13.983, 6.791], [13.921, 6.821, 12.042], [3.855, 7.899, 4.454], [6.656, 5.862, 11.113], [3.254, 8.433, 8.086], [7.706, 7.881, 0.617], [3.406, 4.769, 9.203], [13.694, 4.473, 8.15], [4.721, 12.848, 9.41], [10.748, 2.731, 7.748], [9.466, 7.78, 13.416], [11.095, 2.613, 14.287], [6.91, 2.338, 12.915], [12.551, 7.179, 5.476], [8.824, 11.174, 4.503], [5.577, 0.163, 10.733], [10.467, 5.719, 13.86], [3.917, 7.09, 12.543], [14.294, 2.67, 1.801], [6.284, 10.364, 6.497], [2.419, 12.812, 9.961], [12.19, 9.95, 8.655], [13.337, 9.079, 12.25], [8.575, 4.481, 11.171], [11.913, 12.264, 8.61], [7.864, 5.278, 2.933], [5.901, 9.795, 2.843], [13.262, 9.1, 2.208], [5.702, 1.979, 9.251], [3.556, 0.293, 6.304], [14.148, 5.764, 4.559], [8.12, 9.874, 10.155], [8.145, 10.637, 12.361], [12.47, 13.04, 0.841], [0.244, 3.306, 13.162], [9.522, 12.379, 8.38], [10.097, 5.969, 10.111], [14.131, 1.613, 8.154], [8.587, 8.185, 7.482], [9.329, 6.006, 7.897], [0.702, 11.818, 6.693], [9.759, 14.353, 2.93], [8.147, 12.977, 12.746], [2.954, 11.127, 6.377], [2.192, 10.256, 12.666], [1.431, 6.104, 0.771], [2.714, 7.035, 6.31], [11.172, 3.376, 3.355], [10.595, 7.026, 4.198], [11.772, 2.814, 10.991]]}}, "structure_relaxed_by_dft": {"cubic_cell_side_angstrom": 14.45, "positions_angstrom": {"As": [[11.836, 0.928, 9.57], [3.414, 2.369, 9.097], [10.577, 1.301, 4.948], [5.875, 8.34, 7.841], [0.242, 12.328, 0.051], [7.699, 10.281, 1.291], [11.59, 11.774, 13.514], [12.412, 1.45, 13.059], [11.419, 8.135, 1.734], [1.529, 1.247, 5.145], [7.527, 9.225, 4.918], [5.414, 3.197, 1.057], [13.625, 3.824, 5.885], [11.761, 1.46, 2.003], [0.699, 0.698, 1.974], [5.881, 6.045, 12.938]], "Se": [[13.956, 9.992, 5.767], [3.646, 13.068, 4.848], [5.202, 3.342, 12.999], [11.567, 9.269, 10.9], [13.638, 12.179, 12.31], [14.173, 6.805, 8.357], [6.013, 2.717, 4.813], [7.726, 0.788, 2.023], [6.598, 13.158, 2.467], [4.983, 12.922, 13.434], [5.792, 9.148, 10.11], [4.64, 5.272, 1.951], [2.155, 10.833, 10.286], [7.746, 3.937, 0.916], [10.409, 13.338, 12.154], [12.391, 14.358, 4.756], [2.856, 8.414, 1.088], [13.181, 10.855, 3.648], [1.446, 0.025, 14.284], [8.183, 3.612, 4.543], [5.517, 4.948, 7.679], [8.677, 1.48, 8.133], [2.46, 9.341, 3.198], [9.784, 10.679, 2.581], [1.012, 6.457, 10.283], [1.563, 3.512, 5.964], [2.323, 2.337, 11.251], [4.626, 13.474, 1.269], [2.673, 1.568, 2.988], [4.568, 10.633, 13.165], [4.852, 4.647, 5.419], [12.473, 6.266, 0.596], [0.505, 3.091, 9.903], [2.334, 4.816, 1.989], [8.754, 13.855, 7.0], [13.876, 6.577, 12.03], [3.97, 7.94, 4.414], [6.642, 5.687, 10.658], [3.329, 8.556, 8.009], [7.685, 7.871, 0.855], [3.538, 4.79, 8.898], [12.986, 4.787, 8.052], [4.926, 12.984, 9.102], [10.87, 2.318, 7.863], [9.159, 7.467, 13.459], [10.659, 2.261, 0.001], [7.238, 2.303, 12.744], [12.31, 7.284, 5.326], [9.075, 11.052, 4.767], [5.92, 0.092, 10.548], [10.354, 5.574, 14.123], [3.998, 7.117, 12.357], [14.059, 2.925, 1.404], [6.337, 10.416, 6.643], [2.626, 13.031, 9.707], [12.2, 9.879, 8.683], [13.541, 8.89, 12.133], [8.527, 4.327, 10.846], [11.844, 12.179, 8.661], [7.856, 5.244, 2.902], [6.101, 9.959, 2.986], [13.608, 8.998, 2.261], [5.801, 2.146, 9.389], [3.507, 0.494, 6.288], [14.064, 5.875, 4.672], [8.108, 9.653, 10.451], [8.026, 10.55, 12.671], [12.544, 12.9, 1.048], [14.145, 3.159, 13.557], [9.434, 12.304, 8.6], [10.195, 6.081, 10.45], [14.157, 1.142, 8.842], [8.672, 8.292, 7.783], [9.872, 6.354, 8.167], [0.762, 11.7, 6.735], [9.752, 14.409, 3.004], [8.173, 12.902, 12.841], [3.051, 11.292, 6.259], [2.263, 10.6, 12.647], [1.463, 6.577, 0.625], [2.755, 7.133, 6.232], [11.248, 3.247, 3.484], [10.598, 7.017, 3.788], [11.594, 2.673, 11.164]]}}, "run_times": ["melt and quench on a learned NEP in LAMMPS, and an anneal on PET-MAD-S 1.6, 6 runs (100 atoms): 691 to 1,151 s each on 4 vCPUs (AMD EPYC, Intel Xeon).", "r²SCAN+rVV10 relaxation in VASP, 6 runs (100 atoms): 718 to 1,478 s each on 16 vCPUs (AMD EPYC, Intel Xeon).", "r²SCAN response to a field in VASP, with no result, 2 runs: 77 to 5,073 s each on 16 vCPUs (AMD EPYC).", "r²SCAN+rVV10 elastic constants in VASP, 6 runs (100 atoms): 667 to 1,544 s each on 16 vCPUs (AMD EPYC).", "HSE06 levels in VASP, 4 runs (100 atoms): 198 to 293 s each on 16 vCPUs (AMD EPYC).", "r²SCAN optical spectrum in VASP, 4 runs (100 atoms): 544 to 752 s each on 16 vCPUs (AMD EPYC).", "r²SCAN response to a field in VASP, 2 runs (100 atoms): 1,274 to 1,619 s each on 16 vCPUs (AMD EPYC, Intel Xeon).", "r²SCAN+rVV10 force constants in VASP, 2 runs (100 atoms): 526 to 732 s each on 16 vCPUs (AMD EPYC, Intel Xeon)."]}